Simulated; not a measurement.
{"formula": "Pb5(PO4)3Cl", "space_group": "P6_3/m", "property": "permittivity and refractive index", "units": {}, "notes": ["The starting structure is a measured one from the Crystallography Open Database, with 42 atoms in the primitive cell.", "A method without structure_from relaxed the crystal itself. Its time sums all of its runs on this crystal, with any search of magnetic orders. A method with structure_from starts from that ground state, whose runs its time leaves out, and so does one with relaxed_again_from, which then relaxes the crystal by its own method. Runs on elements and free atoms, which many crystals share, are mostly left out too. Machines differ, so like runs' times can differ severalfold. K-points are counted before symmetry."], "notes_on_several_methods": [{"methods": ["B3LYP", "HSE06", "HSE06+D3", "HSEsol", "PBE0", "r²SCAN0", "r²SCANh"], "note": "The force constants come from a coarser k-mesh than usual, and are corrected by the change that r²SCAN shows between the two."}, {"methods": ["B3LYP", "HSE06", "HSE06+D3", "HSEsol", "PBE0", "r²SCAN0", "r²SCANh"], "note": "Those differ slightly, which adds to the error of any difference between the runs, and can by itself fail a check."}], "caution": "Some of these results are doubtful; see the notes after them.", "calculated": {"the local density approximation": [{"method": "LDA", "program": "dft", "structure_from": "LDA", "calculation": "the dielectric response", "qualified_as": {"refractive index": "of the electrons alone, at long wavelengths", "birefringence": "of the electrons alone, at long wavelengths; in size"}, "values": {"static permittivity": 41.3, "electronic permittivity": 4.58, "refractive index": 2.14, "birefringence": 0.00446}, "details": {"static permittivity": "a mean over directions, with 23.4 along a and 77 along c of the calculated P6_3/m cell", "electronic permittivity": "a mean over directions, with 4.57 along a and 4.59 along c of the calculated P6_3/m cell"}, "vCPU_hours": 0.9, "longest_run": "LDA DFPT Γ-point phonons, permittivity and Born charges with their ground state (42 atoms, 36 k-points, further k-points of its own for the field's response): 3.4 min on 16 vCPUs (AMD EPYC)"}], "GGAs": [{"method": "BLYP", "program": "dft", "structure_from": "BLYP", "calculation": "the dielectric response", "qualified_as": {"refractive index": "of the electrons alone, at long wavelengths", "birefringence": "of the electrons alone, at long wavelengths; in size"}, "caution": "Some of these results are doubtful; see the notes after them.", "values": {"electronic permittivity": 4.12, "refractive index": 2.03, "birefringence": 0.00348}, "details": {"electronic permittivity": "a mean over directions, with 4.13 along a and 4.11 along c of the calculated P6_3/m cell"}, "vCPU_hours": 3.1, "longest_run": "BLYP DFPT Γ-point phonons with their ground state (42 atoms, 80 k-points): 7.4 min on 16 vCPUs (Intel Xeon)", "notes_on_the_results": {"notes": ["A vibration at Γ is imaginary, at 38i cm⁻¹, so in BLYP the crystal would distort, unless zero-point motion or heat holds it.", "Other imaginary ones lie at 23i cm⁻¹."]}}, {"method": "PBE", "program": "dft", "structure_from": "PBE", "calculation": "the dielectric response", "qualified_as": {"refractive index": "of the electrons alone, at long wavelengths", "birefringence": "of the electrons alone, at long wavelengths; in size"}, "caution": "Some of these results are doubtful; see the notes after them.", "values": {"electronic permittivity": 4.28, "refractive index": 2.07, "birefringence": 0.0022}, "details": {"electronic permittivity": "a mean over directions, with 4.29 along a and 4.28 along c of the calculated P6_3/m cell"}, "vCPU_hours": 6.8, "longest_run": "PBE DFPT Γ-point phonons, permittivity and Born charges with their ground state (42 atoms, 3×3×3 k-mesh, 4×4×4 k-mesh for the field's response in a reduced basis): 26 min on 16 vCPUs (Intel Xeon)", "notes_on_the_results": {"notes": ["A vibration at Γ is imaginary, at 23i cm⁻¹, so in PBE the crystal would distort, unless zero-point motion or heat holds it.", "Other imaginary ones lie at 4i cm⁻¹."]}}, {"method": "PBEsol", "program": "dft", "structure_from": "PBEsol", "calculation": "the dielectric response", "qualified_as": {"refractive index": "of the electrons alone, at long wavelengths", "birefringence": "of the electrons alone, at long wavelengths; in size"}, "caution": "Some of these results are doubtful; see the notes after them.", "values": {"electronic permittivity": 4.49, "refractive index": 2.12, "birefringence": 0.00228}, "details": {"electronic permittivity": "a mean over directions, with 4.49 along a and 4.5 along c of the calculated P6_3/m cell"}, "vCPU_hours": 0.87, "longest_run": "PBEsol DFPT Γ-point phonons, permittivity and Born charges with their ground state (42 atoms, 36 k-points, further k-points of its own for the field's response): 3.2 min on 16 vCPUs (Intel Xeon)", "notes_on_the_results": {"notes": ["The static permittivity is too unsure to count as a result. A polar vibration, at 19 cm⁻¹, is too near zero to tell whether the crystal would distort, since for such a vibration a real frequency under 20 cm⁻¹ can't be told from an imaginary one."]}}, {"method": "revPBE", "program": "dft", "structure_from": "revPBE", "calculation": "the dielectric response", "qualified_as": {"refractive index": "of the electrons alone, at long wavelengths", "birefringence": "of the electrons alone, at long wavelengths; in size"}, "caution": "Some of these results are doubtful; see the notes after them.", "values": {"electronic permittivity": 4.12, "refractive index": 2.03, "birefringence": 0.0122}, "details": {"electronic permittivity": "a mean over directions, with 4.13 along a and 4.08 along c of the calculated P6_3/m cell", "refractive index": "a mean over directions, with 2.03 along a and 2.02 along c of the calculated P6_3/m cell"}, "vCPU_hours": 0.55, "longest_run": "revPBE DFPT Γ-point phonons, permittivity and Born charges with their ground state (42 atoms, 3×3×3 k-mesh, further k-points of its own for the field's response): 2.0 min on 16 vCPUs (AMD EPYC)", "notes_on_the_results": {"notes": ["A vibration at Γ is imaginary, at 27i cm⁻¹, so in revPBE the crystal would distort, unless zero-point motion or heat holds it.", "Other imaginary ones lie at 20i cm⁻¹."]}}, {"method": "RPBE", "program": "dft", "structure_from": "RPBE", "calculation": "the dielectric response", "qualified_as": {"refractive index": "of the electrons alone, at long wavelengths", "birefringence": "of the electrons alone, at long wavelengths; in size"}, "caution": "Some of these results are doubtful; see the notes after them.", "values": {"electronic permittivity": 4.06, "refractive index": 2.01, "birefringence": 0.0167}, "details": {"electronic permittivity": "a mean over directions, with 4.08 along a and 4.01 along c of the calculated P6_3/m cell", "refractive index": "a mean over directions, with 2.02 along a and 2 along c of the calculated P6_3/m cell"}, "vCPU_hours": 0.62, "longest_run": "RPBE DFPT Γ-point phonons, permittivity and Born charges with their ground state (42 atoms, 3×3×3 k-mesh, further k-points of its own for the field's response): 2.3 min on 16 vCPUs (AMD EPYC)", "notes_on_the_results": {"notes": ["A vibration at Γ is imaginary, at 26i cm⁻¹, so in RPBE the crystal would distort, unless zero-point motion or heat holds it.", "Other imaginary ones lie at 22i and 9i cm⁻¹."]}}], "GGAs with dispersion forces": [{"method": "PBE+D3", "program": "dft", "structure_from": "PBE+D3", "calculation": "the dielectric response", "qualified_as": {"refractive index": "of the electrons alone, at long wavelengths", "birefringence": "of the electrons alone, at long wavelengths; in size"}, "caution": "Some of these results are doubtful; see the notes after them.", "values": {"electronic permittivity": 4.39, "refractive index": 2.1, "birefringence": 0.00301}, "details": {"electronic permittivity": "a mean over directions, with 4.39 along a and 4.4 along c of the calculated P6_3/m cell"}, "vCPU_hours": 6.7, "longest_run": "PBE+D3 DFPT Γ-point phonons, permittivity and Born charges with their ground state (42 atoms, 36 k-points, 4×4×4 k-mesh for the field's response in a reduced basis): 25 min on 16 vCPUs (AMD EPYC)", "notes_on_the_results": {"notes": ["The static permittivity is too unsure to count as a result. It rests on a polar vibration so soft, at 25 cm⁻¹, that a small error in the forces would change it by more than a fifth."]}}, {"method": "revPBE+D3", "program": "dft", "structure_from": "revPBE+D3", "calculation": "the dielectric response", "qualified_as": {"refractive index": "of the electrons alone, at long wavelengths", "birefringence": "of the electrons alone, at long wavelengths; in size"}, "values": {"static permittivity": 46.7, "electronic permittivity": 4.35, "refractive index": 2.09, "birefringence": 0.00363}, "details": {"static permittivity": "a mean over directions, with 24.8 along a and 90.4 along c of the calculated P6_3/m cell", "electronic permittivity": "a mean over directions, with 4.35 along a and 4.36 along c of the calculated P6_3/m cell", "refractive index": "a mean over directions, with 2.08 along a and 2.09 along c of the calculated P6_3/m cell"}, "vCPU_hours": 1.7, "longest_run": "revPBE+D3 DFPT Γ-point phonons with their ground state (42 atoms, 80 k-points): 3.5 min on 16 vCPUs (AMD EPYC)"}], "meta-GGAs": [{"method": "r²SCAN", "program": "dft", "structure_from": "r²SCAN", "calculation": "the dielectric response", "qualified_as": {"refractive index": "of the electrons alone, at long wavelengths", "birefringence": "of the electrons alone, at long wavelengths; in size"}, "caution": "Some of these results are doubtful; see the notes after them.", "values": {"electronic permittivity": 4.09, "refractive index": 2.02, "birefringence": 8.16e-05}, "vCPU_hours": 0.9, "longest_run": "r²SCAN DFPT Γ-point phonons, permittivity and Born charges with their ground state (42 atoms, 36 k-points, further k-points of its own for the field's response): 3.4 min on 16 vCPUs (AMD EPYC)", "notes_on_the_results": {"notes": ["A vibration at Γ is imaginary, at 34i cm⁻¹, so in r²SCAN the crystal would distort, unless zero-point motion or heat holds it."]}}, {"method": "r²SCAN", "program": "dft", "structure_from": "r²SCAN+rVV10", "calculation": "the dielectric response", "qualified_as": {"refractive index": "of the electrons alone, at long wavelengths", "birefringence": "of the electrons alone, at long wavelengths; in size"}, "caution": "Some of these results are doubtful; see the notes after them.", "values": {"electronic permittivity": 4.15, "refractive index": 2.04, "birefringence": 0.00206}, "details": {"electronic permittivity": "a mean over directions, with 4.14 along a and 4.15 along c of the calculated P6_3/m cell"}, "vCPU_hours": 1.9, "longest_run": "r²SCAN+rVV10 finite-difference Γ-point phonons with their ground state (42 atoms, 36 k-points): 6.0 min on 16 vCPUs (AMD EPYC)", "notes_on_the_results": {"notes": ["The static permittivity is too unsure to count as a result. A polar vibration, at 3 cm⁻¹, is too near zero to tell whether the crystal would distort, since for such a vibration a real frequency under 22 cm⁻¹ can't be told from an imaginary one."]}}, {"method": "r²SCAN", "program": "dft", "structure_from": "r²SCAN+D4", "calculation": "the dielectric response", "qualified_as": {"refractive index": "of the electrons alone, at long wavelengths", "birefringence": "of the electrons alone, at long wavelengths; in size"}, "caution": "Some of these results are doubtful; see the notes after them.", "values": {"electronic permittivity": 4.12, "refractive index": 2.03, "birefringence": 0.00347}, "details": {"electronic permittivity": "a mean over directions, with 4.11 along a and 4.13 along c of the calculated P6_3/m cell"}, "vCPU_hours": 2.7, "longest_run": "r²SCAN+D4 finite-difference Γ-point phonons with their ground state (42 atoms, 36 k-points): 9.3 min on 16 vCPUs (Intel Xeon)", "notes_on_the_results": {"notes": ["A vibration at Γ is imaginary, at 46i cm⁻¹, so in r²SCAN+D4 the crystal would distort, unless zero-point motion or heat holds it.", "Other imaginary ones lie at 23i cm⁻¹."]}}, {"method": "r²SCAN+D3", "program": "dft", "structure_from": "r²SCAN+D3", "calculation": "the dielectric response", "qualified_as": {"refractive index": "of the electrons alone, at long wavelengths", "birefringence": "of the electrons alone, at long wavelengths; in size"}, "caution": "Some of these results are doubtful; see the notes after them.", "values": {"electronic permittivity": 4.13, "refractive index": 2.03, "birefringence": 0.00154}, "details": {"electronic permittivity": "a mean over directions, with 4.13 along a and 4.14 along c of the calculated P6_3/m cell"}, "vCPU_hours": 0.7, "longest_run": "r²SCAN+D3 DFPT Γ-point phonons, permittivity and Born charges with their ground state (42 atoms, 36 k-points, further k-points of its own for the field's response): 2.6 min on 16 vCPUs (AMD EPYC)", "notes_on_the_results": {"notes": ["The static permittivity is too unsure to count as a result. A polar vibration, at 18i cm⁻¹, is too near zero to tell whether the crystal would distort, since for such a vibration a real frequency under 22 cm⁻¹ can't be told from an imaginary one."]}}], "hybrid functionals": [{"method": "B3LYP", "program": "dft", "structure_from": "B3LYP", "calculation": "the dielectric response", "qualified_as": {"refractive index": "of the electrons alone, at long wavelengths", "birefringence": "of the electrons alone, at long wavelengths; in size"}, "caution": "Some of these results are doubtful; see the notes after them.", "values": {"electronic permittivity": 3.78, "refractive index": 1.94, "birefringence": 0.00504}, "details": {"electronic permittivity": "a mean over directions, with 3.78 along a and 3.76 along c of the calculated P6_3/m cell"}, "vCPU_hours": 31, "longest_run": "B3LYP DFPT Γ-point phonons with their ground state (42 atoms, 12 k-points): 40 min on 32 vCPUs (AMD EPYC)", "notes_on_the_results": {"notes": ["A vibration at Γ is imaginary, at 49i cm⁻¹, so in B3LYP the crystal would distort, unless zero-point motion or heat holds it.", "Other imaginary ones lie at 28i cm⁻¹."]}}, {"method": "HSE06", "program": "dft", "structure_from": "HSE06", "calculation": "the dielectric response", "qualified_as": {"refractive index": "of the electrons alone, at long wavelengths", "birefringence": "of the electrons alone, at long wavelengths; in size"}, "caution": "Some of these results are doubtful; see the notes after them.", "values": {"electronic permittivity": 3.85, "refractive index": 1.96, "birefringence": 0.00581}, "details": {"electronic permittivity": "a mean over directions, with 3.86 along a and 3.84 along c of the calculated P6_3/m cell"}, "vCPU_hours": 23, "longest_run": "HSE06 DFPT Γ-point phonons with their ground state (42 atoms, 12 k-points): 30 min on 32 vCPUs (Intel Xeon)", "notes_on_the_results": {"notes": ["A vibration at Γ is imaginary, at 43i cm⁻¹, so in HSE06 the crystal would distort, unless zero-point motion or heat holds it.", "Other imaginary ones lie at 20i cm⁻¹."]}}, {"method": "HSE06+D3", "program": "dft", "structure_from": "HSE06+D3", "calculation": "the dielectric response", "qualified_as": {"refractive index": "of the electrons alone, at long wavelengths", "birefringence": "of the electrons alone, at long wavelengths; in size"}, "caution": "Some of these results are doubtful; see the notes after them.", "values": {"electronic permittivity": 3.97, "refractive index": 1.99, "birefringence": 0.000852}, "details": {"electronic permittivity": "a mean over directions, with 3.97 along a and 3.98 along c of the calculated P6_3/m cell"}, "vCPU_hours": 21, "longest_run": "HSE06+D3 DFPT Γ-point phonons with their ground state (42 atoms, 12 k-points): 21 min on 32 vCPUs (Intel Xeon)", "notes_on_the_results": {"notes": ["The static permittivity is too unsure to count as a result. A polar vibration, at 21i cm⁻¹, is too near zero to tell whether the crystal would distort, since for such a vibration a real frequency under 23 cm⁻¹ can't be told from an imaginary one."]}}, {"method": "HSEsol", "program": "dft", "structure_from": "HSEsol", "calculation": "the dielectric response", "qualified_as": {"refractive index": "of the electrons alone, at long wavelengths", "birefringence": "of the electrons alone, at long wavelengths; in size"}, "caution": "Some of these results are doubtful; see the notes after them.", "values": {"electronic permittivity": 4.0, "refractive index": 2.0, "birefringence": 0.00135}, "vCPU_hours": 34, "longest_run": "HSEsol DFPT Γ-point phonons with their ground state (42 atoms, 12 k-points): 44 min on 32 vCPUs (AMD EPYC)", "notes_on_the_results": {"notes": ["A vibration at Γ is imaginary, at 36i cm⁻¹, so in HSEsol the crystal would distort, unless zero-point motion or heat holds it."]}}, {"method": "PBE0", "program": "dft", "structure_from": "PBE0", "calculation": "the dielectric response", "qualified_as": {"refractive index": "of the electrons alone, at long wavelengths", "birefringence": "of the electrons alone, at long wavelengths; in size"}, "caution": "Some of these results are doubtful; see the notes after them.", "values": {"electronic permittivity": 3.85, "refractive index": 1.96, "birefringence": 0.00483}, "details": {"electronic permittivity": "a mean over directions, with 3.85 along a and 3.83 along c of the calculated P6_3/m cell"}, "vCPU_hours": 33, "longest_run": "PBE0 DFPT Γ-point phonons with their ground state (42 atoms, 12 k-points): 52 min on 32 vCPUs (AMD EPYC)", "notes_on_the_results": {"notes": ["A vibration at Γ is imaginary, at 43i cm⁻¹, so in PBE0 the crystal would distort, unless zero-point motion or heat holds it.", "Other imaginary ones lie at 19i cm⁻¹."]}}, {"method": "r²SCAN0", "program": "dft", "structure_from": "r²SCAN0", "calculation": "the dielectric response", "qualified_as": {"refractive index": "of the electrons alone, at long wavelengths", "birefringence": "of the electrons alone, at long wavelengths; in size"}, "caution": "Some of these results are doubtful; see the notes after them.", "values": {"electronic permittivity": 3.78, "refractive index": 1.94, "birefringence": 0.00175}, "details": {"refractive index": "a mean over directions, with 1.95 along a and 1.94 along c of the calculated P6_3/m cell"}, "vCPU_hours": 35, "longest_run": "r²SCAN0 DFPT Γ-point phonons with their ground state (42 atoms, 12 k-points): 54 min on 32 vCPUs (AMD EPYC)", "notes_on_the_results": {"notes": ["A vibration at Γ is imaginary, at 51i cm⁻¹, so in r²SCAN0 the crystal would distort, unless zero-point motion or heat holds it.", "Other imaginary ones lie at 22i cm⁻¹."]}}, {"method": "r²SCANh", "program": "dft", "structure_from": "r²SCANh", "calculation": "the dielectric response", "qualified_as": {"refractive index": "of the electrons alone, at long wavelengths", "birefringence": "of the electrons alone, at long wavelengths; in size"}, "caution": "Some of these results are doubtful; see the notes after them.", "values": {"electronic permittivity": 3.95, "refractive index": 1.99, "birefringence": 0.00189}, "details": {"electronic permittivity": "a mean over directions, with 3.95 along a and 3.94 along c of the calculated P6_3/m cell"}, "vCPU_hours": 54, "longest_run": "r²SCANh DFPT Γ-point phonons with their ground state (42 atoms, 12 k-points): 85 min on 32 vCPUs (Intel Xeon)", "notes_on_the_results": {"notes": ["A vibration at Γ is imaginary, at 41i cm⁻¹, so in r²SCANh the crystal would distort, unless zero-point motion or heat holds it.", "Other imaginary ones lie at 10i cm⁻¹."]}}]}, "notes_on_the_results": {"notes_on_several_methods": [{"methods": ["BLYP", "PBE", "revPBE", "RPBE", "r²SCAN, on the structure from r²SCAN", "r²SCAN, on the structure from r²SCAN+D4", "B3LYP", "HSE06", "HSEsol", "PBE0", "r²SCAN0", "r²SCANh"], "note": "The static permittivity is too unsure to count as a result."}, {"methods": ["B3LYP", "HSE06", "HSE06+D3", "HSEsol", "PBE0", "r²SCAN0", "r²SCANh"], "note": "The field's k-mesh was a little too coarse. So the response is corrected by two thirds of the change that r²SCAN shows from that mesh to a converged one, since HSE06's electronic permittivity changed by about that share in our tests."}]}}